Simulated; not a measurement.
{"formula": "Eu(NH3)2(BH4)2", "space_group": "Pbcn", "property": "one free layer's structure and bands, and the energy to peel it off the crystal", "method": {"name": "r²SCAN+rVV10, with HSE06 for the gap that is marked so", "program": "our DFT code", "known_error": "Layers with moments or a Hubbard U are all but untested against measurement, and in our tests of r²SCAN+rVV10 on others its exfoliation energies lay within the wide scatter of measurements for three crystals and 35% under the one measurement for a fourth, the gaps of 11 monolayers were on average a fifth narrower than tunnelling spectra give on a substrate (which itself narrows them), and the ionisation energies of three dichalcogenides were within 0.15 eV of the usual values on a substrate, so that with the narrow gaps their affinities came out 0.4 to 0.6 eV too large, while wide-gap BN's ionisation energy was 1.5 eV too small. Those tests were all without HSE06."}, "notes": ["Energies are for each Å² that the layer has in the crystal.", "The layers touch through hydrogen atoms and may be held by hydrogen bonds, which hold none of the crystals in our tests.", "The layer's values leave out spin–orbit coupling.", "The free layer keeps the order of spins that it has within the crystal, and no other was tried.", "The shortest contact between the crystal's layers is H–H.", "The layer was relaxed with about 14 Å of vacuum between its images, keeping its symmetry, and wasn't tested for distortions or unstable vibrations. Its cell is converged to about 0.3% by its stress, with any steps made between relaxations in fixed cells.", "The space group and the ground state are the bulk crystal's, as are the sizes of the errors in the later notes, though their warnings about the method hold for the layer too.", "The remaining notes are on the crystal's structure and ground state.", "r²SCAN can make the volume of a compound of divalent Eu 5% too small.", "r²SCAN puts europium's filled 4f states too high, so the real gap may be much wider than r²SCAN's.", "r²SCAN+rVV10 can choose the wrong magnetic order, or give one to a crystal that really has none."], "caution": "Some of these results are doubtful; see the notes after them.", "structure": {"free_layer": {"layer_group_in_its_standard_setting": "pb2n", "cell": {"a": 6.233, "b": 8.304, "gamma": 90.0}, "columns": ["element", "x", "y", "height_Å", "moment_within_its_sphere_μB"], "atoms": [["N", 0.7285, 0.5056, -2.086, 0.0], ["N", 0.7715, 0.0056, -2.086, 0.0], ["N", 0.2285, 0.0056, 2.086, 0.0], ["N", 0.2715, 0.5056, 2.086, 0.0], ["H", 0.6958, 0.0096, -2.982, 0.0], ["H", 0.8042, 0.5096, -2.982, 0.0], ["H", 0.6322, 0.4068, -2.085, 0.0], ["H", 0.8678, 0.9068, -2.085, 0.0], ["H", 0.6252, 0.6004, -2.056, 0.0], ["H", 0.8748, 0.1004, -2.056, 0.0], ["H", 0.1001, 0.2922, -1.877, 0.0], ["H", 0.3999, 0.7922, -1.877, 0.0], ["H", 0.1038, 0.6983, -1.839, 0.0], ["H", 0.3962, 0.1983, -1.839, 0.0], ["H", 0.1592, 0.916, -1.054, 0.0], ["H", 0.3408, 0.416, -1.054, 0.0], ["H", 0.2234, 0.2241, -0.134, 0.0], ["H", 0.2766, 0.7241, -0.134, 0.0], ["H", 0.7234, 0.7241, 0.134, 0.0], ["H", 0.7766, 0.2241, 0.134, 0.0], ["H", 0.6592, 0.416, 1.054, 0.0], ["H", 0.8408, 0.916, 1.054, 0.0], ["H", 0.6038, 0.1983, 1.839, 0.0], ["H", 0.8962, 0.6983, 1.839, 0.0], ["H", 0.6001, 0.7922, 1.877, 0.0], ["H", 0.8999, 0.2922, 1.877, 0.0], ["H", 0.1252, 0.1004, 2.056, 0.0], ["H", 0.3748, 0.6004, 2.056, 0.0], ["H", 0.1322, 0.9068, 2.085, 0.0], ["H", 0.3678, 0.4068, 2.085, 0.0], ["H", 0.1958, 0.5096, 2.982, 0.0], ["H", 0.3042, 0.0096, 2.982, 0.0], ["Eu", 0.0, 0.5002, 0.0, 6.74], ["Eu", 0.5, 0.0002, 0.0, 6.74], ["B", 0.2328, 0.7814, -1.237, 0.0], ["B", 0.2672, 0.2814, -1.237, 0.0], ["B", 0.7328, 0.2814, 1.237, 0.0], ["B", 0.7672, 0.7814, 1.237, 0.0]], "relaxed_in": "r²SCAN+rVV10"}, "bulk_crystal": {"cell": {"a": 6.536, "b": 8.233, "c": 12.366}, "sites": [["N", "8d", 0.2555, 0.2432, 0.0823], ["H", "8d", 0.0941, 0.45, 0.3913], ["H", "8d", 0.1114, 0.0199, 0.394], ["H", "8d", 0.1052, 0.2955, 0.609], ["H", "8d", 0.1715, 0.3314, 0.8368], ["H", "8d", 0.2207, 0.1707, 0.0183], ["H", "8d", 0.2207, 0.1452, 0.5496], ["H", "8d", 0.2432, 0.0249, 0.7522], ["Eu", "4c", 0, 0.2409, 0.25], ["B", "8d", 0.2262, 0.4734, 0.8442]], "relaxed_in": "r²SCAN+rVV10", "starting_structure": "a guess, made by putting other elements into another crystal's structure, and relaxing or resizing it with learned potentials"}}, "values": {"exfoliation_energy_meV_per_Å2": 18.0, "exfoliation_energy_meV_per_atom": 25, "layer_band_gap_eV": 1.08, "layer_gap_is_direct": true, "layer_valence_top_at": "Γ", "layer_conduction_bottom_at": "Γ", "layer_band_gap_hse06_eV": 2.77, "layer_ionisation_energy_eV": 1.81, "layer_electron_affinity_eV": 0.73, "layer_magnetic_order": "ferromagnetic", "layer_net_moment_μB_per_formula_unit": 7.0, "layer_thickness_between_outermost_nuclei_Å": 5.96, "layer_strain_when_freed_percent": {"least": -4.6, "greatest": 0.9}, "layer_spacing_in_the_crystal_Å": 6.18, "shortest_contact_between_layers_Å": 2.22}, "ground_state": {"method": "r²SCAN+rVV10", "program": "our DFT code", "energy_above_hull_meV_per_atom": 0, "magnetic_order": "ferromagnetic", "kind_of_order_is_decided_in_this_method": false}, "notes_on_the_results": {"notes": ["The layer changes its shape when it's freed, with atoms moving by up to 0.7 Å.", "Where the edges lie is less sure than the gap, since other valleys may come close.", "In HSE06, by our DFT code, at the same positions and without spin–orbit coupling, the layer's gap is 2.77 eV. With divalent europium this gap depends on the code: VASP's is usually about 0.3 eV narrower than our DFT code's. The crystal's gap in HSE06 is 3.43 eV.", "The lowest empty level lies so near the vacuum's that it may be a diffuse state, which spreads out from the layer's faces. Its depth, and so the gap and the affinity, can depend much on the functional.", "The remaining notes are on the crystal's structure and ground state.", "The magnetic order is undecided, since the lowest states are too close to rank with confidence."]}, "run_times": {"this_property": ["Our DFT code, r²SCAN+rVV10 single point, 11 runs (spin-polarised): from 22 s to 1.9 min (both of those: 76 atoms, 36 k-points) on 16 vCPUs, summing to 9.2 min.", "Our DFT code, r²SCAN+rVV10 relaxation in a fixed cell, 9 runs (spin-polarised): from 29 s (38 atoms, 12 k-points, cell with vacuum, 5 steps) to 2.1 min (76 atoms, 36 k-points, 10 steps) on 16 vCPUs (Intel Xeon), summing to 9.7 min.", "Our DFT code, r²SCAN+rVV10 single point with band energies, 2 runs (38 atoms, 12 k-points, spin-polarised, cell with vacuum): 36 s (bands at 14 k-points) and 54 s (bands at 22 k-points) on 16 vCPUs (Intel Xeon).", "Our DFT code, HSE06 single point with band energies (38 atoms, 9 k-points, bands at 2 k-points, spin-polarised, cell with vacuum): 48 s on 32 vCPUs (Intel Xeon).", "Our DFT code, HSE06 single point (76 atoms, 18 k-points, spin-polarised): 52 s on 32 vCPUs (Intel Xeon).", "Together these used 6.3 vCPU-hours."]}}